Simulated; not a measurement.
{"material": "amorphous B₅₅Si₂₄N₂₁ at 2.446 g/cm³", "family": "covalent amorphous films", "design": {"base": "B", "second": "N", "second_percent": 21, "third": "Si", "third_percent": 24, "fourth": null, "fourth_percent": 0, "packing": 91}, "nominal_atomic_percent": {"B": 55.0, "N": 21.0, "Si": 24.0}, "method": "One cell of this glass, which learned potentials quenched from the melt and DFT then relaxed. One cell's values scatter about the glass's. Springs hindered gas molecules from forming while it was hot, and where there is Si they also hinder any O from bonding to C or H. The density is an input. So fast a quench leaves far more dangling bonds than a real film has, and the composition may really crystallise or unmix. VASP then calculated the cells in r²SCAN+rVV10 at one k-point, without spin. A cell counts as relaxed if no force is over 0.15 eV/Å. A learned potential proposes how the ions follow a strain or a field, and directions in which it slides are pinned. That can leave one cell's modulus a fifth too high. The moduli are Voigt's averages, an upper bound. Neighbours are counted within 0.4 Å of the sum of their covalent radii but not across four-membered rings, and their means are over the atoms other than hydrogen. The mean bond length averages each kind of bond's median, and leaves out bonds to hydrogen. The formation energy is from the elements' crystals and molecules, whose runs had their own cutoff and k-meshes, with no correction. The electrons' responses are plain r²SCAN's. The spectrum is of independent electrons on a finer mesh, with the empty bands raised by HSE06's shift. The index is at 633 nm, from ε∞ in a finite field, with that spectrum's dispersion. A defect's absorption can pull a cell's index below √ε∞.", "check_against_measurements": {"summary": "Against measurements on deposited films, at their measured densities, this method's mean error, and its root-mean-square error in a change, were: Young's modulus 15% high and 31% (9 cases, and 4 with no value); index 31% high and 76% (10 cases, and 7 with no value); dielectric constant κ 4% low and 23% (13 cases, and 1 with no value). Over amorphous materials of all sorts, they were 1% high and 2% for 50 bond lengths, and 1% high and 13% for 53 coordination numbers. The index did no better than predicting no change. No formation energy or thermal conductivity was compared.", "properties": {"Young's modulus": {"bar": "missed, with an error in a change of 31%, against a bar of 22% and 143% for predicting no change", "least_change_taken_as_resolved": "37%"}, "dielectric constant κ": {"bar": "missed, with an error in a change of 23%, against a bar of 15% and 40% for predicting no change", "least_change_taken_as_resolved": "27%"}, "mean bond length": {"bar": "missed, with an error in a change of 2.7% among films, against a bar of 2% and 22% for predicting no change", "least_change_taken_as_resolved": "4%"}, "mean coordination number": {"bar": "missed, with an error in a change of 13% (15% among films), against a bar of 10% and 69% for predicting no change", "least_change_taken_as_resolved": "17%"}}, "failed": {"refractive index": "an error in a change of 76%, against a bar of 3.5% and 18% for predicting no change"}}, "caution": "Some of these results are doubtful; see the notes after them.", "atoms_in_the_cell": {"B": 55, "N": 21, "Si": 24}, "density_g_per_cm3": 2.446, "youngs_modulus_gpa": 201.091, "mean_coordination": 4.3, "mean_bond_length_angstrom": 1.84, "formation_energy_ev_per_atom": -0.135, "pressure_gpa": -0.697, "bulk_modulus_gpa": 121.222, "shear_modulus_gpa": 82.177, "hse06_gap_between_levels_at_gamma_ev": 0.792, "failures": ["It gave no response to a field. The electrons didn't reach self-consistency."], "structure_from_the_learned_potential": {"cubic_cell_side_angstrom": 10.199, "positions_angstrom": {"B": [[6.886, 9.191, 6.211], [6.518, 5.525, 7.883], [5.015, 8.398, 2.449], [1.193, 7.344, 8.199], [2.039, 6.521, 9.471], [0.455, 0.316, 7.208], [1.08, 5.522, 8.493], [7.783, 2.25, 1.073], [8.285, 7.452, 9.375], [5.726, 3.448, 3.742], [0.63, 6.324, 5.453], [3.163, 6.132, 5.173], [4.178, 3.124, 9.842], [0.198, 3.195, 0.221], [9.837, 6.196, 7.693], [7.719, 1.184, 9.87], [6.191, 4.774, 4.721], [4.461, 4.039, 4.882], [5.848, 4.706, 6.499], [1.119, 0.582, 1.381], [5.127, 4.077, 0.383], [6.137, 5.14, 9.691], [0.752, 1.508, 10.184], [7.53, 4.525, 8.857], [1.748, 1.613, 8.665], [2.981, 8.834, 0.011], [5.685, 6.74, 8.875], [8.448, 8.449, 2.032], [6.225, 7.138, 2.215], [8.322, 5.958, 8.391], [9.58, 4.582, 1.039], [8.746, 7.716, 3.565], [0.87, 2.001, 5.451], [6.122, 6.691, 0.416], [6.649, 8.124, 9.534], [8.747, 7.68, 5.995], [0.608, 2.224, 1.529], [4.454, 8.165, 5.858], [7.268, 3.41, 4.725], [6.884, 6.294, 3.623], [7.168, 7.267, 7.987], [7.539, 7.593, 0.846], [3.41, 8.412, 1.745], [6.696, 1.01, 1.15], [1.513, 8.184, 9.689], [2.171, 7.695, 6.816], [1.754, 2.53, 2.676], [9.218, 3.033, 1.469], [3.375, 2.086, 8.999], [4.236, 2.722, 3.343], [0.019, 2.375, 8.927], [9.144, 5.1, 4.124], [9.198, 0.87, 9.087], [4.552, 0.863, 8.467], [5.626, 6.268, 4.769]], "N": [[4.796, 3.735, 6.368], [1.97, 6.75, 5.729], [9.714, 6.685, 6.309], [9.051, 8.484, 4.761], [8.625, 3.728, 4.224], [9.606, 10.039, 8.109], [3.132, 4.774, 4.729], [7.634, 0.229, 5.978], [1.772, 0.466, 7.737], [7.583, 8.013, 6.759], [3.071, 3.145, 2.533], [4.419, 6.858, 5.231], [8.35, 6.253, 3.778], [5.58, 9.046, 5.656], [1.243, 3.159, 6.225], [0.996, 2.561, 4.012], [0.217, 0.765, 5.835], [0.394, 5.313, 4.444], [3.309, 8.581, 6.644], [8.844, 0.904, 3.59], [3.693, 1.157, 5.86]], "Si": [[9.442, 2.484, 3.324], [7.127, 1.899, 6.246], [9.848, 8.577, 8.99], [1.233, 3.59, 7.883], [8.18, 5.655, 0.227], [7.617, 10.191, 2.651], [1.546, 4.097, 4.804], [4.874, 2.047, 6.815], [1.216, 5.043, 0.47], [4.915, 10.152, 1.386], [1.672, 7.367, 1.359], [4.376, 6.519, 1.676], [5.646, 9.576, 3.939], [5.956, 2.945, 1.774], [9.046, 0.017, 5.03], [3.293, 4.4, 1.326], [2.636, 10.103, 2.555], [6.093, 10.167, 9.489], [3.918, 7.191, 9.581], [4.004, 0.964, 4.173], [3.333, 0.042, 7.155], [8.027, 2.644, 8.408], [2.907, 0.617, 0.11], [0.017, 9.047, 1.168]]}}, "structure_relaxed_by_dft": {"cubic_cell_side_angstrom": 10.199, "positions_angstrom": {"B": [[6.9, 9.221, 6.22], [6.587, 5.528, 7.888], [4.974, 8.421, 2.447], [1.171, 7.35, 8.201], [1.973, 6.509, 9.518], [0.474, 0.314, 7.189], [1.138, 5.531, 8.457], [7.78, 2.3, 0.951], [8.244, 7.501, 9.426], [5.706, 3.355, 3.773], [0.616, 6.347, 5.44], [3.129, 6.155, 5.179], [4.187, 3.103, 9.844], [0.154, 3.212, 0.214], [9.874, 6.318, 7.694], [7.751, 1.169, 9.84], [6.222, 4.779, 4.665], [4.475, 4.124, 4.938], [5.923, 4.712, 6.482], [1.068, 0.548, 1.298], [5.203, 4.016, 0.373], [6.207, 5.094, 9.699], [0.54, 1.449, 10.149], [7.616, 4.536, 8.859], [1.689, 1.545, 8.741], [2.938, 8.836, 10.135], [5.686, 6.692, 8.904], [8.463, 8.446, 2.015], [6.189, 7.086, 2.238], [8.37, 6.004, 8.401], [9.6, 4.604, 1.072], [8.724, 7.712, 3.549], [0.918, 1.997, 5.446], [6.132, 6.649, 0.469], [6.611, 8.13, 9.51], [8.724, 7.684, 5.976], [0.568, 2.201, 1.5], [4.46, 8.185, 5.859], [7.263, 3.397, 4.738], [6.877, 6.19, 3.564], [7.183, 7.283, 8.007], [7.486, 7.623, 0.877], [3.377, 8.36, 1.728], [6.808, 0.97, 1.111], [1.43, 8.193, 9.773], [2.181, 7.716, 6.833], [1.698, 2.588, 2.637], [9.163, 3.081, 1.455], [3.274, 2.104, 9.067], [4.187, 2.692, 3.283], [0.056, 2.442, 8.893], [9.149, 5.091, 4.141], [9.23, 0.906, 9.072], [4.575, 0.986, 8.46], [5.527, 6.152, 4.871]], "N": [[4.819, 3.766, 6.382], [1.956, 6.777, 5.739], [9.703, 6.702, 6.291], [9.028, 8.491, 4.748], [8.631, 3.718, 4.225], [9.638, 10.043, 8.107], [3.133, 4.791, 4.724], [7.651, 0.261, 5.999], [1.777, 0.486, 7.742], [7.584, 8.04, 6.779], [3.032, 3.158, 2.508], [4.388, 6.878, 5.234], [8.334, 6.241, 3.773], [5.61, 9.036, 5.619], [1.328, 3.148, 6.232], [0.99, 2.575, 3.997], [0.247, 0.768, 5.817], [0.393, 5.319, 4.444], [3.328, 8.607, 6.66], [8.826, 0.895, 3.574], [3.703, 1.148, 5.823]], "Si": [[9.426, 2.492, 3.315], [7.142, 1.936, 6.258], [9.824, 8.539, 8.915], [1.408, 3.564, 7.903], [8.202, 5.669, 0.223], [7.619, 10.148, 2.653], [1.55, 4.106, 4.806], [4.922, 2.042, 6.774], [1.266, 5.051, 0.58], [4.967, 0.201, 1.473], [1.652, 7.324, 1.426], [4.368, 6.515, 1.692], [5.642, 9.567, 3.908], [5.893, 2.764, 1.776], [9.053, 0.027, 5.027], [3.382, 4.4, 1.299], [2.45, 10.012, 2.556], [6.065, 10.183, 9.483], [3.896, 7.138, 9.6], [3.966, 0.92, 4.131], [3.359, 0.081, 7.171], [8.1, 2.644, 8.414], [3.025, 0.589, 0.18], [0.022, 9.001, 1.162]]}}, "notes_on_the_results": {"known_limit": "A later test found that the cells of amorphous B₅₅Si₂₄N₂₁ at 2.446 g/cm³ (a packing of 91) have partly unmixed. On average, N is 39% of the atoms in a cell's richer half and 3% in the other, where a random mix would give about 28% and 14%. The means over the cells may therefore depend on their size, and needn't be a uniform film's. "}, "run_times": ["melt and quenches on learned NEPs in LAMMPS, and an anneal on PET-MAD-S 1.6, 6 runs (100 atoms): 4,373 to 6,270 s each on 4 vCPUs (AMD EPYC, Intel Xeon).", "r²SCAN+rVV10 relaxation in VASP, 6 runs (100 atoms): 474 to 744 s each on 16 vCPUs (AMD EPYC, Intel Xeon).", "r²SCAN response to a field in VASP (100 atoms): 1,481 s on 16 vCPUs (Intel Xeon).", "r²SCAN+rVV10 force constants in VASP (100 atoms): 449 s on 16 vCPUs (Intel Xeon).", "r²SCAN+rVV10 elastic constants in VASP, 6 runs (100 atoms): 659 to 1,401 s each on 16 vCPUs (AMD EPYC, Intel Xeon).", "HSE06 levels in VASP, 4 runs (100 atoms): 60 to 103 s each on 16 vCPUs (AMD EPYC).", "r²SCAN optical spectrum in VASP, 4 runs (100 atoms): 214 to 312 s each on 16 vCPUs (AMD EPYC).", "r²SCAN response to a field in VASP, with no result, 3 runs: 1,584 to 3,351 s each on 16 vCPUs (AMD EPYC, Intel Xeon)."]}